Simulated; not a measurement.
{"formula": "CuInS2", "space_group": "I-42d", "property": "the gap in a hybrid whose share of exact exchange follows the crystal's screening", "method": {"name": "a dielectric-dependent hybrid, starting from the crystal as relaxed in r²SCAN", "program": "dft", "run_in": "DD-r²SCANH with spin–orbit coupling", "in_general": "DD-r²SCANH is r²SCAN with a share 1/ε∞ of exact exchange at every range. Elements beyond Ni bring spin–orbit coupling, except beside some lanthanides. Zero-point motion, narrowing wide gaps by up to 1 eV, is omitted. Allowing for both, over 39 solids (Riemelmoser et al., 2026, Nat. Commun. 17, 8323) its mean error was 0.1 eV for gaps under 4.5 eV and 0.4 above. HSE06 rivals it only below 2 eV. The DFT code gives the permittivity and the levels, and our own scripts find the band edges among them.", "caveats": ["This hybrid has no fitted number, but its authors chose r²SCAN as its base by agreement with measured band gaps, and this crystal may have been among those compared."]}, "notes": ["The DFT code calculated the crystal as relaxed in r²SCAN, with no atom moved, in the dielectric-dependent hybrid DD-r²SCANH, which here is r²SCAN with 10.9% exact exchange at every range."], "structure": {"cell": {"a": 5.521, "c": 11.132}, "sites": [["Cu", "4a", 0, 0, 0], ["In", "4b", 0, 0, 0.5], ["S", "8d", 0.2217, 0.25, 0.125]], "relaxed_in": "r²SCAN", "starting_structure": "a measured one from the Crystallography Open Database"}, "values": {"band_gap_by_DD-r²SCANH_in_eV": 1.05, "excess_of_the_least_direct_gap_over_the_band_gap_by_DD-r²SCANH_in_eV": 0, "electronic_permittivity_by_r²SCAN": 9.22}, "notes_on_the_results": {"notes": ["That share is the inverse of the electronic permittivity, which by perturbation theory in r²SCAN is 9.22, the mean of the principal values 9.03, 9.31 and 9.31.", "Band gap in DD-r²SCANH, with spin–orbit coupling: 1.05 eV, direct, at Γ. Without the coupling the band gap is 1.08 eV."]}, "run_times": {"this_calculation": ["r²SCAN DFPT permittivity and Born charges with their ground state (8 atoms, 245 k-points, 7,488-point k-mesh for the field's response in a reduced basis): 29 min on 32 vCPUs (AMD EPYC).", "r²SCAN-based global hybrid single point (8 atoms, 5×5×5 k-mesh): 35 s on 16 vCPUs (Intel Xeon).", "r²SCAN-based global hybrid single point with band energies (8 atoms, 5×5×5 k-mesh, bands at 2 k-points): 38 s on 16 vCPUs (AMD EPYC).", "r²SCAN+SOC single point with band energies (8 atoms, 75 k-points, with a search for the band edges over many further k-points): 49 s on 16 vCPUs (Intel Xeon).", "r²SCAN-based global hybrid+SOC single point (8 atoms, 5×5×5 k-mesh): 3.3 min on 16 vCPUs (AMD EPYC).", "Together these used 17 vCPU-hours."]}}